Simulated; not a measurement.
{"material": "amorphous SiO₂/largely crystalline HfO₂ with an oxide layer of 50% Al and 50% Dy", "family": "dipole layers between amorphous silica and largely crystalline hafnia", "design": {"dopant": "Al", "codopant": "Dy", "share": 50}, "added_cations_1e14_per_cm2": {"Al": 3.63, "Dy": 3.63}, "method": "Learned potentials made this structure. NEP89 quenched the two films, and PET-MAD relaxed them, and then, with every mass set to 25 u, melted the middle of the stack at 5000 K, held it at 3200 K for 4.5 ps, cooled it to 1400 K in 9 ps and then to 100 K, and relaxed it. r²SCAN in our DFT code at 500 eV (PAW, Γ point, dipole correction) then relaxed it for up to 12 steps, towards 0.12 eV/Å. Atoms tagged 0 stayed where the potentials put them, and those tagged 2 moved as one body. The undoped stacks' and crystalline oxides' values were calculated beforehand in our DFT code, with the same PAW files. A threshold shift is the vacuum step of a blank, which is the same stack with a layer of HfO₂, less this stack's. The learned potential is poor for open 4f shells, so it melted Y in place of Dy, and only the DFT relaxation tells the two apart. There Dy is trivalent, with its 4f electrons held in the core, so their levels are left out of the gap.", "check_against_measurements": "This method missed its check: for six elements, differences between mean shifts were 0.32 V off, where 0.25 was allowed and predicting no change gives 0.44. That supports a large change's direction, and not its size. The other quantities are unchecked. Measured with Al alone, in other stacks: +40 mV for each 10¹⁴/cm² (Suarez-Segovia et al., IEEE Electron Device Letters), and +0.12 V for 0.56 nm of its oxide (Zheng et al., IEEE Transactions on Electron Devices, 2022). Measured with Dy alone, in other stacks: about −0.25 V from a 1 nm cap, of which an unknown share reached the interface (Van Elshocht et al., Journal of Vacuum Science and Technology B 27, 209, 2009).", "limits": "There is no silicon channel, gate metal or fixed charge, and the layer was put at the interface by hand. The potentials have no explicit long-range electrostatics. PET-MAD's energies favour large dipoles more than r²SCAN's do, so it probably exaggerates differences between layers. The slab's free faces can set its gap. The melt's height is fixed by an assumed volume for each oxide, which the added thickness mostly repeats.", "note": "This is one small glass. Its step scatters from glass to glass by 0.6 to 1.2 V, depending on the layer, so only the mean of many is a prediction. A state's shares are as our DFT code divides it among the atoms, and another division would give other shares.", "caution": "Some of these results are doubtful; see the notes after them.", "zero_of_the_shifts": "The blank only adds HfO₂ to HfO₂, which should shift nothing, yet its vacuum step lies 0.26 ± 0.05 V from that of the stack with no layer, for an unknown cause. So the zero of these shifts is unsure by about that much, and those from the blank were mostly more negative than the measured ones. This layer's mean shift is negative from the blank and positive from the stack with no layer, so the calculation doesn't show which way it moves a threshold.", "threshold_shift_of_all_cells_V": {"mean": -0.203, "standard_error": 0.077, "cells": 127, "mean_from_the_stack_with_no_layer": 0.067}, "r2SCAN": {"vacuum_step_hafnia_less_silica_eV": -2.29, "slab_gap_eV": 3.963, "highest_filled_state_shares": {"O": 0.96, "Si": 0.02, "Hf": 0.0, "Dy": 0.01, "Al": 0.01}, "lowest_empty_state_shares": {"O": 0.41, "Si": 0.0, "Hf": 0.59, "Dy": 0.0, "Al": 0.0}, "threshold_shift_V": 0.924, "largest_force_left_eV_per_angstrom": 0.246, "dopants": {"Al": {"effective_coordination_number": 4.08, "oxygen_bond_angstrom": 1.785, "share_of_its_oxygens_on_Si": 0.64, "share_of_its_oxygens_on_Hf": 0.21}, "Dy": {"effective_coordination_number": 5.17, "oxygen_bond_angstrom": 2.29, "share_of_its_oxygens_on_Si": 0.52, "share_of_its_oxygens_on_Hf": 0.43}}, "Si_O_Si_bridges": 39, "oxygens_on_one_Si": 18, "O_O_bonds": 0}, "structure_from_the_learned_potentials": {"cell_angstrom": [10.5, 10.5, 29.0], "elements": "O O O O O Si Si O Si Si Si Si O O O O O O Si O O O Si O Si Si O Si Si O O O O O O Si O O O O Si O O O O Si Si Si O O O Si Si Si O O O O O O O Si O O O Si O O Si Si O O Hf O O O Hf Hf O O O O Hf O O Hf O O Hf O Hf O O O Hf O O O O O Hf Hf O O O O O O O Hf O O O O O O O Hf Hf Hf Hf O O O O O Hf O O Hf Hf O O Hf Hf O O Hf Hf O Hf Hf O O O O Dy O Dy Dy O O O O Al O O O Al O Dy O Al Al", "tags": "00011101110100101100001110110011101000110001010010101100001001111000111112211211212111211122221112222112222221121112112221112222221211211211122111111111111111111111", "positions_angstrom": [[0.65, 7.372, 8.714], [7.923, 1.244, 8.942], [8.606, 9.774, 5.929], [10.433, 3.785, 12.317], [3.051, 10.4, 10.997], [8.034, 6.538, 10.07], [7.054, 9.508, 6.372], [4.411, 3.114, 14.579], [8.074, 2.831, 9.304], [6.382, 5.826, 12.669], [3.577, 5.791, 7.304], [0.396, 7.501, 15.037], [9.646, 9.429, 8.237], [1.666, 3.479, 5.377], [8.92, 7.904, 10.224], [0.365, 2.667, 7.475], [7.012, 7.116, 16.023], [3.93, 4.261, 10.803], [6.63, 6.561, 7.107], [2.725, 1.775, 6.999], [2.504, 6.864, 6.705], [7.392, 6.573, 8.552], [0.492, 2.322, 12.786], [8.347, 3.722, 18.052], [2.849, 2.92, 14.956], [6.426, 0.661, 8.68], [5.474, 0.351, 9.931], [10.232, 4.237, 10.759], [10.016, 9.482, 6.669], [9.395, 3.806, 5.605], [9.508, 2.963, 10.05], [6.806, 6.35, 11.167], [2.811, 6.618, 11.219], [0.58, 0.2, 6.486], [2.734, 1.72, 16.108], [1.262, 1.297, 7.489], [8.175, 3.65, 7.918], [7.003, 2.709, 5.678], [6.749, 3.275, 10.111], [1.229, 4.604, 10.323], [0.353, 3.848, 6.329], [1.536, 0.612, 8.917], [5.041, 6.431, 7.396], [1.022, 1.412, 11.519], [3.737, 4.37, 6.558], [1.682, 0.472, 16.484], [5.783, 1.675, 5.988], [3.136, 2.977, 5.993], [5.036, 6.432, 13.324], [4.432, 2.27, 5.26], [1.576, 7.864, 14.023], [7.929, 3.869, 6.331], [2.746, 5.264, 10.335], [1.517, 0.251, 10.5], [6.676, 9.743, 7.945], [6.801, 7.912, 6.202], [5.627, 1.62, 7.622], [6.175, 0.134, 5.546], [6.215, 4.134, 12.667], [0.434, 5.36, 6.945], [0.163, 8.031, 6.252], [10.22, 8.516, 9.453], [0.596, 9.392, 10.532], [1.8, 2.616, 13.784], [3.315, 9.258, 19.606], [0.928, 6.899, 7.158], [2.892, 5.455, 8.736], [7.207, 5.324, 6.22], [4.606, 0.409, 11.285], [7.748, 7.621, 14.641], [9.358, 7.8, 14.662], [0.586, 8.086, 16.545], [10.172, 2.524, 18.336], [1.537, 0.117, 21.727], [10.281, 8.222, 23.737], [6.856, 6.528, 19.991], [6.916, 7.674, 18.218], [3.284, 1.533, 22.21], [5.354, 6.289, 17.881], [10.194, 1.229, 20.029], [6.786, 0.164, 23.682], [9.754, 1.617, 13.495], [10.282, 6.782, 22.213], [8.392, 1.15, 17.986], [1.525, 3.454, 18.218], [8.492, 5.08, 19.658], [5.033, 7.896, 21.923], [4.573, 9.241, 14.786], [1.684, 10.311, 19.716], [5.047, 1.209, 18.193], [5.034, 9.37, 23.312], [8.544, 5.368, 21.727], [3.283, 0.164, 23.683], [8.53, 7.894, 21.925], [3.337, 2.508, 18.357], [3.18, 1.319, 20.016], [6.592, 1.196, 14.293], [6.78, 8.222, 23.74], [5.033, 2.648, 21.92], [6.785, 5.413, 23.682], [5.034, 4.119, 23.31], [1.59, 5.025, 19.669], [7.604, 6.278, 13.674], [10.286, 5.413, 23.687], [3.284, 5.415, 23.685], [3.284, 8.224, 23.738], [8.544, 0.116, 21.727], [1.536, 5.367, 21.728], [10.286, 0.162, 23.685], [10.263, 7.6, 18.284], [10.27, 6.489, 20.074], [8.534, 2.645, 21.925], [5.434, 9.023, 17.766], [0.026, 9.184, 19.536], [3.275, 6.365, 20.101], [1.533, 7.895, 21.926], [8.693, 6.248, 17.942], [4.03, 8.517, 16.47], [3.282, 6.784, 22.212], [6.781, 6.784, 22.213], [1.534, 9.369, 23.312], [3.349, 6.695, 16.045], [4.998, 3.695, 17.794], [6.902, 3.875, 15.351], [5.038, 0.121, 21.727], [10.285, 2.972, 23.734], [8.534, 9.368, 23.312], [6.782, 2.974, 23.736], [1.536, 2.645, 21.923], [1.536, 4.118, 23.312], [8.586, 10.302, 19.536], [3.286, 2.973, 23.736], [6.842, 9.18, 19.784], [4.961, 5.259, 19.592], [6.783, 1.535, 22.211], [1.326, 6.098, 17.997], [8.601, 8.838, 17.997], [8.537, 4.119, 23.312], [5.087, 10.211, 19.574], [6.842, 1.226, 20.077], [6.704, 2.478, 18.509], [10.285, 1.532, 22.21], [5.035, 5.369, 21.726], [3.4, 3.918, 19.774], [10.201, 3.965, 19.805], [7.276, 9.08, 14.184], [5.054, 5.126, 15.988], [6.659, 3.964, 19.87], [8.834, 4.705, 16.023], [8.984, 0.991, 15.273], [5.084, 9.78, 12.356], [4.858, 1.877, 11.908], [0.39, 5.84, 15.39], [2.635, 9.756, 16.903], [5.886, 10.086, 13.918], [9.864, 2.812, 16.268], [9.135, 5.406, 10.461], [2.706, 4.259, 15.875], [6.085, 2.874, 14.083], [1.266, 0.97, 18.015], [3.406, 7.852, 12.797], [0.445, 0.202, 15.577], [5.368, 3.399, 11.161], [1.882, 5.725, 16.363]]}, "structure_after_r2SCAN": {"cell_angstrom": [10.5, 10.5, 29.0], "elements": "O O O O O Si Si O Si Si Si Si O O O O O O Si O O O Si O Si Si O Si Si O O O O O O Si O O O O Si O O O O Si Si Si O O O Si Si Si O O O O O O O Si O O O Si O O Si Si O O Hf O O O Hf Hf O O O O Hf O O Hf O O Hf O Hf O O O Hf O O O O O Hf Hf O O O O O O O Hf O O O O O O O Hf Hf Hf Hf O O O O O Hf O O Hf Hf O O Hf Hf O O Hf Hf O Hf Hf O O O O Dy O Dy Dy O O O O Al O O O Al O Dy O Al Al", "tags": "00011101110100101100001110110011101000110001010010101100001001111000111112211211212111211122221112222112222221121112112221112222221211211211122111111111111111111111", "positions_angstrom": [[0.65, 7.372, 8.714], [7.923, 1.244, 8.942], [8.606, 9.774, 5.929], [10.305, 3.823, 12.296], [3.006, 10.641, 10.985], [8.039, 6.559, 10.042], [7.054, 9.508, 6.372], [4.277, 2.938, 14.262], [8.052, 2.822, 9.271], [6.481, 5.578, 12.547], [3.577, 5.791, 7.304], [0.273, 7.377, 14.645], [9.646, 9.429, 8.237], [1.666, 3.479, 5.377], [8.912, 7.924, 10.227], [0.365, 2.667, 7.475], [6.903, 6.814, 15.694], [3.823, 3.922, 10.655], [6.63, 6.561, 7.107], [2.725, 1.775, 6.999], [2.504, 6.864, 6.705], [7.392, 6.573, 8.552], [0.25, 2.28, 12.641], [8.292, 3.485, 17.536], [2.728, 2.736, 14.667], [6.426, 0.661, 8.68], [5.472, 0.34, 9.943], [10.188, 4.245, 10.72], [10.016, 9.482, 6.669], [9.395, 3.806, 5.605], [9.449, 2.967, 10.056], [6.805, 6.303, 11.121], [2.939, 6.313, 11.317], [0.58, 0.2, 6.486], [2.641, 1.486, 15.762], [1.262, 1.297, 7.489], [8.175, 3.65, 7.918], [7.003, 2.709, 5.678], [6.676, 3.24, 9.976], [1.2, 4.511, 10.286], [0.353, 3.848, 6.329], [1.536, 0.612, 8.917], [5.041, 6.431, 7.396], [0.794, 1.402, 11.394], [3.737, 4.37, 6.558], [1.57, 0.211, 16.044], [5.783, 1.675, 5.988], [3.136, 2.977, 5.993], [5.196, 6.116, 13.381], [4.432, 2.27, 5.26], [1.312, 7.782, 13.53], [7.929, 3.869, 6.331], [2.742, 5.081, 10.298], [1.465, 0.268, 10.477], [6.676, 9.743, 7.945], [6.801, 7.912, 6.202], [5.627, 1.62, 7.622], [6.175, 0.134, 5.546], [6.233, 3.946, 12.461], [0.434, 5.36, 6.945], [0.163, 8.031, 6.252], [10.224, 8.515, 9.448], [0.626, 9.365, 10.518], [1.599, 2.487, 13.584], [3.352, 8.935, 19.028], [0.928, 6.899, 7.158], [2.892, 5.455, 8.736], [7.207, 5.324, 6.22], [4.586, 0.331, 11.29], [7.686, 7.362, 14.374], [9.225, 7.827, 14.553], [0.709, 7.833, 16.154], [10.084, 2.267, 17.868], [1.455, -0.178, 21.188], [10.199, 7.928, 23.198], [6.731, 6.254, 19.424], [6.845, 7.476, 17.738], [3.202, 1.239, 21.672], [4.969, 6.322, 17.367], [10.063, 0.973, 19.544], [6.704, -0.131, 23.143], [9.435, 1.614, 13.245], [10.2, 6.488, 21.675], [8.322, 0.887, 17.436], [1.459, 3.098, 17.824], [8.415, 4.821, 19.125], [4.951, 7.602, 21.384], [4.442, 8.858, 14.75], [1.683, 9.997, 19.114], [4.995, 1.046, 17.665], [4.952, 9.075, 22.773], [8.463, 5.074, 21.189], [3.202, -0.13, 23.144], [8.448, 7.6, 21.387], [3.344, 2.329, 17.848], [3.102, 1.023, 19.441], [6.448, 0.829, 14.246], [6.698, 7.928, 23.201], [4.951, 2.354, 21.381], [6.703, 5.118, 23.144], [4.952, 3.825, 22.772], [1.507, 4.711, 19.163], [7.798, 5.929, 13.506], [10.204, 5.119, 23.148], [3.202, 5.12, 23.146], [3.202, 7.93, 23.199], [8.463, -0.178, 21.189], [1.454, 5.072, 21.189], [10.204, -0.132, 23.146], [10.194, 7.321, 17.808], [10.192, 6.22, 19.56], [8.452, 2.351, 21.386], [5.48, 8.914, 17.271], [-0.007, 8.908, 19.045], [3.172, 6.11, 19.579], [1.451, 7.6, 21.388], [8.638, 6.003, 17.44], [3.836, 8.131, 16.444], [3.2, 6.49, 21.674], [6.699, 6.489, 21.675], [1.452, 9.075, 22.774], [3.176, 6.528, 15.3], [4.957, 3.598, 17.336], [6.774, 3.522, 15.009], [4.956, -0.174, 21.188], [10.204, 2.678, 23.196], [8.452, 9.074, 22.774], [6.7, 2.679, 23.197], [1.455, 2.351, 21.384], [1.454, 3.824, 22.773], [8.539, 10.059, 19.019], [3.204, 2.678, 23.198], [6.805, 8.932, 19.332], [4.858, 5.061, 19.045], [6.701, 1.241, 21.673], [1.272, 5.803, 17.506], [8.551, 8.59, 17.504], [8.455, 3.824, 22.773], [5.083, 10.014, 19.036], [6.78, 0.984, 19.521], [6.644, 2.287, 17.951], [10.203, 1.238, 21.672], [4.953, 5.075, 21.187], [3.354, 3.67, 19.311], [10.107, 3.712, 19.324], [7.054, 8.678, 13.768], [4.979, 4.989, 15.416], [6.59, 3.718, 19.353], [8.739, 4.375, 15.456], [8.897, 0.655, 14.982], [4.869, 9.614, 12.317], [5.055, 1.753, 11.996], [0.238, 5.698, 14.903], [2.552, 9.6, 16.682], [5.711, 9.754, 13.869], [9.83, 2.534, 15.819], [9.146, 5.436, 10.401], [2.6, 4.056, 15.608], [5.919, 2.464, 13.73], [0.928, 0.641, 17.497], [3.391, 7.528, 12.967], [0.452, -0.078, 14.993], [5.338, 3.258, 11.032], [1.755, 5.57, 15.831]]}, "notes_on_the_results": {"known_limit": "Where our DFT code holds a lanthanide's 4f shell in the core, it uses pslibrary's PAW files with an added f projector. That projector was set by agreement with VASP, so a repeat in VASP isn't wholly independent. "}, "run_times": ["melt and quench of 2 cells with the learned potential PET-MAD, 64 runs (164 atoms): 2,225 to 6,183 s each on 4 vCPUs (AMD EPYC, Intel Xeon).", "r²SCAN relaxation in our DFT code, 128 runs (164 atoms): 113 to 864 s each on 16 vCPUs (AMD EPYC, Intel Xeon).", "HSE06 single point in our DFT code, 4 runs (164 atoms): 510 to 821 s each on 16 vCPUs (AMD EPYC, Intel Xeon)."]}